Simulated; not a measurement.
{"formula": "LiH2SeI", "space_group": "Pmma", "property": "refractive index and optical absorption", "method": {"name": "r²SCAN with spin–orbit coupling, by independent particles, with the shift that would give HSE06's gap without the coupling, and without excitons, local fields or phonons", "program": "dft", "known_error": "In our tests it missed 15 measured gaps of compounds of Tl, Pb or Bi by 0.4 eV on average, mostly too low, and eight refractive indices were 4% too high."}, "notes": ["Each transition is smeared by 0.1 eV, which limits how well an onset is placed.", "Local fields would lower the index and the absorption most for light polarised perpendicular to its layers. In our tests on four layered semiconductors, that index less the one within the layers was 0.2 to 0.6 too high, so a large birefringence may be half the real one, and a small one many times too small or of the wrong sign.", "The remaining notes are on the crystal's structure and ground state.", "The gap in r²SCAN+rVV10 is typically 20 to 30% too narrow, by our tests.", "With spin–orbit coupling a gap in r²SCAN+rVV10 is usually too narrow, so it needn't be nearer the real one than the gap without."], "structure": {"cell": {"a": 7.297, "b": 4.261, "c": 6.673}, "sites": [["Li", "2a", 0, 0, 0], ["H", "4k", 0.25, 0.2453, 0.4625], ["Se", "2e", 0.25, 0, 0.3063], ["I", "2f", 0.25, 0.5, 0.8438]], "relaxed_in": "r²SCAN+rVV10", "starting_structure": "a calculated one, made by putting other elements into a structure from the Materials Project or the Crystallography Open Database and relaxing it with the learned potential PET-OMat"}, "values": {"refractive_index_at_long_wavelengths": 1.95, "electronic_permittivity": 3.78, "refractive_index_at_589_nm": 2.01, "refractive_index_at_589_nm_by_polarisation": {"along a": 1.86, "along b": 2.01, "along c": 2.14}, "birefringence_at_long_wavelengths": 0.242, "birefringence_at_589_nm": 0.283, "abbe_number": 22, "onset_of_direct_absorption_at_1_per_μm_eV": 4.41, "onset_above_band_gap_eV": 0.32, "onset_of_direct_absorption_at_10_per_μm_eV": 4.7, "direct_absorption_at_589_nm_per_μm": 0, "efficiency_of_an_ideal_solar_cell_0.5_μm_thick_by_direct_absorption_percent": 0.0}, "ground_state": {"method": "r²SCAN+rVV10", "program": "dft", "energy_above_hull_meV_per_atom": 22, "magnetic_order": "none"}, "notes_on_the_results": {"notes": ["Every transition is moved up by 0.61 eV, which without the coupling would make the least direct gap 4.54 eV, as in HSE06. The coupling narrows r²SCAN's least direct gap by 0.29 eV, to 3.65 eV, which the shift makes 4.25 eV. It narrows r²SCAN's band gap by 0.18 eV, and the same change turns the 4.26 eV in HSE06 into 4.09 eV.", "Some polarisation reaches 1 per μm at 4.36 eV, and at 4.69 eV all of them do, a spread of 0.33 eV. By axis, it is first reached at 4.47 eV along a, 4.69 eV along b and 4.36 eV along c.", "Up to 11 eV, the mean ε₂, smoothed by 0.1 eV, has peaks of 6.2 at 7.4 eV and 4.1 at 10.6 eV.", "Without the coupling, by the same functional and shift, absorption would reach 1 per μm at 4.60 eV, which is 0.34 eV above its band gap of 4.26 eV; the spread between polarisations would be 0.43 eV; the index at 589 nm would be 2.00; the Abbe number would be 22.3; a film's efficiency would be 0.0%.", "The onsets share the error of HSE06's gap. In our tests on crystals other than halides to which it gave 4 to 6 eV, HSE06 missed 14 measured band gaps by 0.4 eV on average, nearly always too narrow, and 28 edges of absorption by as much, either way."]}, "run_times": {"this_property": ["r²SCAN single point, 2 runs (10 atoms): 7 s (48 k-points) and 12 s (200 k-points) on 4 vCPUs (Intel Xeon).", "r²SCAN single point with band energies, 2 runs (10 atoms, 48 k-points): 14 s (bands at 23 k-points) and 18 s (bands at 80 k-points) on 4 vCPUs (Intel Xeon).", "HSE06 single point with band energies (10 atoms, 45 k-points, bands at 8 k-points): 14 s on 16 vCPUs (AMD EPYC).", "r²SCAN+SOC single point with band energies (10 atoms, 48 k-points, with a search for the band edges over many further k-points): 4 s on 16 vCPUs (AMD EPYC).", "r²SCAN+SOC single point with independent-particle optics (10 atoms, 72 k-points, 4,608-point k-mesh for the optics, 156 bands): 8.5 min on 16 vCPUs (Intel Xeon).", "r²SCAN single point with independent-particle optics (10 atoms, 72 k-points, 4,608-point k-mesh for the optics, 78 bands): 22 s on 16 vCPUs (AMD EPYC).", "r²SCAN single point with independent-particle optics (10 atoms, 90 k-points, 45-point k-mesh for the optics, 78 bands, k·p interpolation between the k-points): 49 s on 4 vCPUs (Intel Xeon).", "Together these used 2.6 vCPU-hours."]}}